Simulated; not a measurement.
{"formula": "Sr(NO3)2", "space_group": "Pa-3", "property": "relaxed structure and ground state", "method": {"name": "BLYP", "program": "dft", "in_general": "The crystal is relaxed with density functional theory in a plane-wave PAW code, using BLYP, a GGA functional, with spin. DFT starts from a learned potential's guess (PET-MAD or PET-OMat) where that lies near the starting structure, and from the starting structure too where the guess goes far. A few collinear magnetic orders are tried wherever a moment survives, and the relaxation keeps the starting symmetry unless such an order lowers it. All this is at 0 K, for perfectly ordered crystals, without zero-point energy, spin–orbit coupling, a Hubbard U or long-range dispersion forces."}, "structure": {"cell": {"a": 8.03}, "sites": [["Sr", "4a", 0, 0, 0], ["N", "8c", 0.3416, 0.3416, 0.3416], ["O", "24d", 0.03, 0.7315, 0.7859]], "relaxed_in": "BLYP", "starting_structure": "a measured one from the Crystallography Open Database", "before_relaxation": {"space_group": "Pa-3", "cell": {"a": 7.781}, "sites": [["Sr", "4a", 0, 0, 0], ["N", "8c", 0.3451, 0.3451, 0.3451], ["O", "24d", 0.0246, 0.7262, 0.785]]}}, "values": {"volume_Å3_per_atom": 14.38, "density_g_per_cm3": 2.71, "formation_energy_eV_per_atom": -1.028, "band_gap_eV": 3.74, "least_direct_gap_eV": 3.74, "magnetic_order": "none"}, "measured": ["Measured at an unlisted temperature: a = 7.781 Å (Nowotny and Heger, Acta Crystallographica C, 1983; COD 9011344). The relaxed volume is 9.9% larger. In the measured cell, the relaxed fractional coordinates put every atom within 0.06 Å of its measured place."], "notes_on_the_results": {"notes": ["Relaxed Sr(NO₃)₂: space group Pa-3, 36 atoms in the primitive cell, 14.38 Å³ per atom, 2.71 g/cm³", "Neighbours: Sr has 12 O (6 at 2.77 and 6 at 2.96 Å) [distorted SrO₁₂ cuboctahedron]. N has 3 O at 1.27 Å. O has 1 N at 1.27 Å and 2 Sr at 2.77 and 2.96 Å. The shortest Sr–N distance is 3.28 Å.", "Formation energy: −1.028 eV per atom, from fcc Sr (space group Fm-3m), N₂ molecules and O₂ molecules.", "Magnetism: no moments survive from a start with parallel spins.", "Band gap (BLYP): 3.74 eV, direct, at Γ."]}, "run_times": {"this_calculation": ["The learned potential PET-MAD, first guess at the structure, which DFT may not use (36 atoms): 12 s on 4 vCPUs (Intel Xeon).", "BLYP single point, 2 runs (36 atoms): 7 s (5×5×5 k-mesh) and 10 s (3×3×3 k-mesh, spin-polarised) on 4 vCPUs (AMD EPYC).", "BLYP relaxation (36 atoms, 3×3×3 k-mesh, 11 steps): 61 s on 4 vCPUs (AMD EPYC).", "BLYP single point with band energies (36 atoms, 3×3×3 k-mesh, bands at 31 k-points): 9 s on 16 vCPUs (AMD EPYC).", "BLYP single point with band energies (36 atoms, 3×3×3 k-mesh, bands at 3 k-points): 8 s on 4 vCPUs (AMD EPYC).", "Together these used 8.9 vCPU-minutes."]}}